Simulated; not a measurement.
{"formula": "K2InTiI6", "space_group": "P1", "property": "altermagnetism and spin splitting", "method": {"name": "r²SCAN+U+rVV10 (U = 1.4 eV on Ti)", "program": "dft", "known_error": "Its classing of a given order agreed with a second analysis for all 137 antiferromagnets in our tests, so it is as sure as the calculated order and structure."}, "notes": ["The values leave out spin–orbit coupling.", "The remaining notes are on the crystal's structure and ground state.", "In our tests on five chlorides and bromides, the gap in r²SCAN with a U was up to 1.5 eV too narrow.", "r²SCAN+U+rVV10 can choose the wrong magnetic order, or give one to a crystal that really has none.", "A U can give moments to a compound with one d electron that really has none, as it does the metal SrVO₃, and VO₂, whose ions really pair.", "With a U, an order of the d orbitals can distort a crystal far more than it really does."], "caution": "The crystal's structure or ground state is in some doubt; see the notes after the results.", "values": {"is_altermagnet": false, "largest_spin_moment_within_a_sphere_μB": 0.99}, "structure": {"cell": {"a": 8.339, "b": 8.366, "c": 8.367, "alpha": 60.39, "beta": 60.76, "gamma": 60.6}, "sites": [["K", "1a", 0, 0, 0], ["K", "1a", 0.4843, 0.4841, 0.4825], ["In", "1a", 0.2084, 0.2111, 0.2091], ["Ti", "1a", 0.7022, 0.7049, 0.7035], ["I", "1a", 0.0283, 0.4855, 0.8356], ["I", "1a", 0.3697, 0.9115, 0.5801], ["I", "1a", 0.4791, 0.8377, 0.0293], ["I", "1a", 0.5779, 0.372, 0.9152], ["I", "1a", 0.835, 0.0294, 0.4813], ["I", "1a", 0.915, 0.5783, 0.3715]], "relaxed_in": "r²SCAN+U+rVV10 (U = 1.4 eV on Ti)", "starting_structure": "a calculated one from the Alexandria database"}, "ground_state": {"method": "r²SCAN+U+rVV10", "program": "dft", "energy_above_hull_meV_per_atom": 70, "magnetic_order": "antiferromagnetic"}, "notes_on_the_results": {"notes": ["In the calculated order, spins are parallel out to 8.34 Å, and opposed in half of the Ti–Ti pairs at 8.37 Å and in all at 8.42 Å. The real crystal's pattern can be another.", "It isn't an altermagnet, since a translation takes one spin's atoms to the other's, which makes the two spins' bands the same at every k-point. None of the orders that were searched is one.", "The remaining notes are on the crystal's structure and ground state.", "The crystal's structure is within 0.1 Å of space group R3.", "The crystal's relaxation began in space group R3 with 10 atoms in the primitive cell, and didn't keep that symmetry.", "The spins lie 8.3 Å or more apart and hardly couple, so they would be paramagnetic at all but the lowest temperatures."]}}